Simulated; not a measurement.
{"step": "SiH3Cl* → SiH2Cl* + H*", "covered_by": "Si*, 21 in the cell, or 16.9 a nm²", "face": "tetragonal MoSi₂(112)", "about": "Part of a network of reactions for the thermal atomic layer deposition of MoSi2 on itself. The slab was cut from the crystal at rev-vdW-DF2's lattice (a = 3.215, c = 7.867 Å), and is 8.3 Å thick, with its lowest 57% of atoms held and Si outermost. In rev-vdW-DF2 it had the lowest surface energy of 19 endings of 9 low-index faces that aren't polar, each in its smallest cell, at chemical potentials midway between those of the film's equilibria with its two neighbouring solids. In rev-vdW-DF2's tests of this slab with Cl, CO and an adatom, a finer k-mesh than the energies' moved an energy of adsorption by up to 0.02 eV (1.8%), a wider cell (where the site was the same) by 0.03 eV (2.3%), and more held layers by 0.09 eV (7.4%), where the percentages are of those energies' mean size. Its outer atoms shift off their symmetric places, in patterns that lie within 0.02 eV a cell of one another. The film is taken to be this form of the crystal, though it may grow in another, or be amorphous.", "method": "Plane-wave PAW DFT in our DFT code. rev-vdW-DF2 made the structures and vibrations, from starts that learned potentials proposed, and r²SCAN+rVV10, optB88-vdW and RPBE are single points on those structures. optB88-vdW is close kin to rev-vdW-DF2, so their agreement shows little. RPBE has no dispersion, so it binds large fragments too weakly, to the slab and to each other. A star marks what is adsorbed. Energies are electronic, with no zero-point energy unless they say so. PET-MAD ran with D3 dispersion. The slab is Mo24Si60, with its lowest 48 atoms held, in a cell of 1.24 nm² by 30 Å, with a dipole correction. Its k-mesh is 2×2 shifted for structures and 3×3 for energies, which are extrapolated from a Gaussian smearing of 0.2 eV. Each energy had a search for lower electronic states. rev-vdW-DF2's also tested for a magnet, and the other methods have spin only where it found one. In a bond or a structure the slab's atoms are marked (s) and the layer's (l), and z is from the slab's highest atom under the layer alone. Atoms count as bonded within 1.22 times the sum of their covalent radii plus 0.1 Å, and hollows of different stacking aren't told apart. Wavenumbers are with the slab held still, so by the reduced mass the stretch of a bond to one of its atoms is too low, by up to about half where that atom is much the lighter. The layer is held still too, so the stretch of a heavy atom's bond to one of its light atoms can be several times too low. The layer serves as the surface. Its atoms stay near their places in the lowest arrangement found in which all touch the slab, and none of the slab's moves by over about 1.8 Å. Each energy is taken against that layer alone. Whatever the equation names is added to the whole layer. Whether such a layer would form, or last at a process's temperature, isn't tested here. Each reactant and product is at its lowest found, in a cell of its own with the whole layer. But SiH3Cl* was sought by landing the free molecule, so a lower form may lie behind a barrier. A path may pass through such a form, and the values still count from the given one.", "the_layer_alone_in_rev-vdW-DF2": {"copies_by_their_bonds": {"Si to 1 Si": 10, "Si to 1 Mo and 2 Si": 5, "Si to 1 Mo and 3 Si": 2, "no bond to the slab": 2, "Si to 1 Mo and 1 Si": 1, "Si to 1 Mo and 4 Si": 1}, "contacts_of_bonding_length_between_copies": {"Si–Si": 33}, "it_rebuilds_the_face": "It moves atoms of the slab by up to about 1.6 Å."}, "search": "The learned potential PET-MAD began 18 scans and 40 guesses with the bonds half made, and refined the lowest. DFT tried 3 of its lowest paths, and a lower one may exist. Moves between sites are taken to be faster than the step.", "known_errors": ["Against 15 barriers of small molecules on Ru, Rh, Ir and NiAl, derived from measurements (three are those of functionals that match molecular beams, one of them RPBE), the mean absolute error was 0.41 eV (46% of the mean size) in rev-vdW-DF2, 0.50 (55%) in r²SCAN+rVV10, 0.35 (39%) in optB88-vdW and 0.16 (18%) in RPBE. On average rev-vdW-DF2 put the 7 from the gas 0.56 eV (77%) too low, the 5 splittings on the surface 0.29 eV (31%) too low and the 3 recombinations 0.28 eV (22%) too high. In rev-vdW-DF2, 29 differences between them of over 0.2 eV (0.87 on average) were 58% off, and 86% had the right sign. So rev-vdW-DF2 missed our pass mark (0.2 eV and 25%, with differences under 50% off and 85% right in sign). RPBE met it. Trends between faces are barely tested. No measured case had a halogen, a precursor or a large ligand, or was on Mo or a silicide.", "That check is of clean faces. Among spectators only two values were checked, water's binding among O on Ru and CO's barrier to burning among O on Rh (with 0.44 of a layer, against the measured 0.5), and the mean absolute error was 0.18 eV (20% of the mean size) in rev-vdW-DF2, 0.33 (37%) in r²SCAN+rVV10, 0.18 (21%) in optB88-vdW and 0.27 (30%) in RPBE. These are too few for a pass.", "A lower arrangement may exist. A fragment that is no step's reactant has seldom had such a start.", "Of 161 random states and tops on covered faces, a search twice as long from another seed found one lower by over 0.1 eV for 29 (18%), by 1.12 eV at most, and only a higher one for 25. It found one for 1 of the 2 that had none.", "In 14 random cases with no spin in the narrower cells, VASP's r²SCAN+rVV10 gave the saddles' heights over their two ends within 0.008 eV of this program's on average (1.0% of their mean size), and 0.04 eV at worst."], "outcome": "The top is a saddle that was converged on DFT's forces, with a negative curvature along its mode. DFT relaxations from its two sides gave the structures before and after it. Those could stop at 0.05 eV/Å, so either may be a shelf and no true minimum.", "top_above_the_reactants_eV": {"covered": {"rev-vdW-DF2": 0.35, "r²SCAN+rVV10": 0.44, "optB88-vdW": 0.35, "RPBE": 0.47, "range": "0.12 eV, 30% of their mean size (0.09 eV without RPBE)"}, "clean": {"rev-vdW-DF2": 0.33, "r²SCAN+rVV10": 0.36, "optB88-vdW": 0.41, "RPBE": 0.34}}, "top_above_the_free_molecule_eV": {"covered": {"rev-vdW-DF2": -0.02, "r²SCAN+rVV10": 0.05, "optB88-vdW": -0.09, "RPBE": 0.67, "range": "0.76 eV, 366% of their mean size (0.14 eV without RPBE)", "signs": "differ"}, "clean": {"rev-vdW-DF2": -0.01, "r²SCAN+rVV10": 0.01, "optB88-vdW": 0.01, "RPBE": 0.48}}, "top_above_the_products_eV": {"covered": {"rev-vdW-DF2": 1.64, "r²SCAN+rVV10": 1.89, "optB88-vdW": 1.66, "RPBE": 1.82, "range": "0.25 eV, 14% of their mean size (0.25 eV without RPBE)"}}, "reaction_energy_eV": {"covered": {"rev-vdW-DF2": -1.29, "r²SCAN+rVV10": -1.45, "optB88-vdW": -1.3, "RPBE": -1.35, "range": "0.16 eV, 12% of their mean size (0.16 eV without RPBE)", "signs": "agree"}}, "rise_of_the_top_from_the_clean_face_eV": {"rev-vdW-DF2": -0.01, "r²SCAN+rVV10": 0.04, "optB88-vdW": -0.1, "RPBE": 0.19, "range": "0.29 eV, of values near zero (0.14 eV without RPBE)", "signs": "differ"}, "rates": {"about": "By transition-state theory, at kT/h over the highest in free energy of the top and the two sides, with no tunnelling, diffusion or count of equivalent paths. Where two fragments meet, a constant is per site, and is to be multiplied by both coverages. The adsorbate's atoms vibrate harmonically on a rigid slab, with imaginary modes and those under 50 cm⁻¹ raised to that, which understates the entropy of what is loosely bound. They leave out the layer's own vibrations and the entropy of its arrangements.", "°C": [200, 300, 400], "forward": {"rev-vdW-DF2_zero_point_change_to_the_top_eV": -0.07, "rev-vdW-DF2_prefactor_over_the_top_at_300_°C_per_s": "5.4e+11", "log10_rate_constant_per_s": {"rev-vdW-DF2": [8.7, 9.2, 9.6], "r²SCAN+rVV10": [7.8, 8.5, 9.0], "optB88-vdW": [8.7, 9.3, 9.6], "RPBE": [7.5, 8.2, 8.8], "range": [1.2, 1.1, 0.8], "range_without_RPBE": [0.9, 0.8, 0.6]}}, "backward": {"rev-vdW-DF2_zero_point_change_to_the_top_eV": -0.06, "rev-vdW-DF2_prefactor_over_the_top_at_300_°C_per_s": "7.1e+12", "log10_rate_constant_per_s": {"rev-vdW-DF2": [-4.0, -1.0, 1.1], "r²SCAN+rVV10": [-6.7, -3.3, -0.8], "optB88-vdW": [-4.2, -1.2, 0.9], "RPBE": [-5.9, -2.6, -0.3], "range": [2.7, 2.3, 1.9], "range_without_RPBE": [2.7, 2.3, 1.9]}}, "from_the_gas": {"about": "Of an ideal gas that is trapped at every collision, and then either leaves or takes this step, on 15 sites a nm².", "collisions_per_site_and_s_at_10_Pa": [9900.0, 9000.0, 8300.0], "log10_chance_per_collision": {"rev-vdW-DF2": [-2.7, -2.7, -2.6], "r²SCAN+rVV10": [-3.4, -3.3, -3.1], "optB88-vdW": [-2.0, -2.1, -2.1], "RPBE": [-10.1, -8.7, -7.8], "range": [8.1, 6.6, 5.7], "range_without_RPBE": [1.4, 1.2, 1.0]}}}, "in_rev-vdW-DF2": {"apart": {"SiH3Cl*": "no bond to the slab", "H*": "H to 1 Si", "SiH2Cl*": "Si to 1 Si"}, "along_the_path": {"before": {"eV_against_the_top_on_the_structures_mesh": -0.37, "parting_Si1–H3_Å": 1.49, "bonded": "no bond to the slab"}, "top": {"eV_against_the_top_on_the_structures_mesh": 0.0, "parting_Si1–H3_Å": 1.6, "bonded": "no bond to the slab"}, "after": {"eV_against_the_top_on_the_structures_mesh": -1.1, "parting_Si1–H3_Å": 2.35, "bonded": "Si to 1 Si; H to 1 Si"}}, "at_the_top": {"bonds_to_the_slab_Å": "none, and the nearest contact is 1.97 Å", "own_bonds_Å": {"Si1–H2": 1.49, "Si1–H3": 1.6, "Si1–H4": 1.49, "Si1–Cl5": 2.08}, "bader_charge_e": -0.15, "bader_charges_e": {"Si1": 2.48, "H2": -0.64, "H3": -0.59, "H4": -0.63, "Cl5": -0.76}, "work_function_eV": {"the_layer_alone": 4.59, "with_it": 4.55}, "wavenumbers_cm-1": "267i 33 45 70 130 257 408 498 591 710 828 925 1472 2124 2146", "structure_Å": "Si1 0.00 0.00 4.16; H2 1.36 -0.31 4.68; H3 -0.60 0.09 2.68; H4 -0.98 -0.95 4.76; Cl5 -0.38 1.95 4.77"}}, "notes": ["SiH3Cl* is taken as it lands from the gas, with no full bond from its Si to the slab. A form with one may be much lower, and may be the one in which it lands on another face.", "In RPBE the reactant lies above the free molecule at this structure, so barriers and rates from that state mean little there."], "doubts": ["Some of these results are doubtful; see the notes after them."], "notes_on_the_results": {"doubts": ["SiH3Cl* moves distant atoms of the slab or the layer by up to 0.57 Å, so its energy may include a change of the face itself.", "H* moves distant atoms of the slab or the layer by up to 0.57 Å, so its energy may include a change of the face itself.", "SiH2Cl* moves distant atoms of the slab or the layer by up to 0.58 Å, so its energy may include a change of the face itself.", "The top moves distant atoms of the slab or the layer by up to 0.77 Å, so its energy may include a change of the face itself.", "The top is taken against the reactant's rearranged layer too."]}, "run_times": ["a search for a fragment's layers with the learned potential PET-MAD (113 atoms): 2,237 s on 16 vCPUs (AMD EPYC).", "anneals by molecular dynamics, and relaxations with a learned potential, and not DFT (105 atoms): 147 s on one shared H100.", "relaxations with a learned potential, and not DFT (105 atoms): 1 s on one shared H100.", "rev-vdW-DF2 relaxation of a slab in our DFT code, 5 runs (105 atoms): 83 to 155 s each on 16 vCPUs (AMD EPYC, Intel Xeon).", "rev-vdW-DF2 single point on a slab in our DFT code, with a search for lower electronic states, 6 runs (105 to 110 atoms): 54 to 846 s each on 16 vCPUs (AMD EPYC, Intel Xeon).", "a search for a fragment's poses with the learned potential PET-MAD (110 atoms): 428 s on 16 vCPUs (Intel Xeon).", "a search for a step's saddles with the learned potential PET-MAD (110 atoms): 768 s on 16 vCPUs (AMD EPYC).", "rev-vdW-DF2 search for a saddle and its ends in our DFT code, with the learned potential PET-MAD choosing the steps (110 atoms): 911 s on 16 vCPUs (AMD EPYC).", "r²SCAN+rVV10 single point on a slab in our DFT code, with a search for lower electronic states, 3 runs (105 to 110 atoms): 168 to 295 s each on 16 vCPUs (AMD EPYC, Intel Xeon).", "optB88-vdW single point on a slab in our DFT code, with a search for lower electronic states, 3 runs (105 to 110 atoms): 53 to 86 s each on 16 vCPUs (AMD EPYC).", "RPBE single point on a slab in our DFT code, with a search for lower electronic states, 3 runs (105 to 110 atoms): 55 to 132 s each on 16 vCPUs (AMD EPYC, Intel Xeon).", "rev-vdW-DF2 force constants of an adsorbate by finite differences in our DFT code (110 atoms): 1,470 s on 16 vCPUs (Intel Xeon)."]}